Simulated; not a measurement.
{"formula": "La3Ge2Si2", "space_group": "C2/m", "property": "optical response and colour of a metal", "method": {"name": "r²SCAN", "program": "dft", "known_error": "In our tests on 21 metals, its reflectance near 633 nm missed the measured one by 4 percentage points in the median, but by 19 to 28 in copper, TiN and AuAl₂, and in an earlier test by 38 in VN."}, "notes": ["The spectrum is that of independent particles, without local fields or spin–orbit coupling. The free electrons' damping isn't calculated, but taken as 0.1 eV. The transitions between bands are smeared by 0.1 eV, and their lifetimes, which would smooth peaks and dips, are left out.", "A reflectance is a flat surface's at normal incidence, and the colour is that of its mirror reflection in daylight. They and ε are means over polarisations. The film is free-standing and has that mean ε, and the sunlight is AM1.5G. The sphere is far smaller than the wavelength, and a value for a range is a mean over photon energy.", "r²SCAN misplaces the f levels of La, so the transitions from or to them are unreliable.", "The lowest plasmon is taken as the first energy at which ε₁ rises through zero with an ε₂ under 2, or under 5 if that zero is sharp. The strongest peak of energy loss can lie far higher. Over 8 eV ε₁ often grazes zero, so the plasmon can be many eV wide, and another zero could have counted. Its energy hasn't been tested against measurement."], "values": {"unscreened_plasma_energy_of_free_electrons_eV": 2.98, "least_unscreened_plasma_energy_over_polarisations_eV": 2.41, "polarisation_of_plasmon_and_onset": "in the direction in which the crystal conducts best", "lowest_plasmon_eV": 13.86, "interband_onset_eV": null, "reflectance_percent": {"450 nm": 47, "550 nm": 48, "633 nm": 50, "650 nm": 50}, "permittivity_at_633_nm": {"ε1": 3.4, "ε2": 20}, "interband_ε2": {"0.5 eV": 33, "0.75 eV": 28, "1 eV": 26, "1.25 eV": 26, "1.5 eV": 22, "2 eV": 19, "3 eV": 14, "5 eV": 8.8}, "colour_CIELAB": {"L*": 75, "a*": 2, "b*": 2, "C*": 3}, "sunlight_absorbed_by_an_opaque_piece_percent": 49, "daylight_through_a_10_nm_film_percent": 27, "width_of_hyperbolic_range_eV": 0.0, "absorption_of_a_small_sphere_in_water_um2_per_um3": {"400 to 700 nm": 15, "700 to 1350 nm": 5.3}, "mean_interband_ε2_from_800_to_2500_nm": 27}, "structure": {"cell": {"a": 11.233, "b": 4.251, "c": 8.435, "beta": 119.47}, "sites": [["La", "2a", 0, 0, 0], ["La", "4i", 0.1674, 0, 0.636], ["Ge", "4i", 0.4614, 0, 0.6954], ["Si", "4i", 0.3011, 0, 0.0725]], "relaxed_in": "r²SCAN", "starting_structure": "a calculated one from the Alexandria database"}, "ground_state": {"method": "r²SCAN", "program": "dft", "energy_above_hull_meV_per_atom": 0, "magnetic_order": "none"}, "notes_on_the_results": {"notes": ["The free electrons' plasma energy is 2.98 eV (3.4 along b, 3.0 along a and 2.4 perpendicular to the ab plane). The plasmon is given for light polarised in the direction in which the crystal conducts best. That polarisation's ε₁ first rises through zero at 0.85 eV, but with an ε₂ of 28 that is too damped to count as a plasmon. The lowest zero that is sharp, or has little loss, is the plasmon at 13.86 eV.", "Up to 8 eV, the mean ε₂ of the transitions between bands has a local peak of 33 at 0.5 eV. For light polarised in the direction in which the crystal conducts best, the ε₂ of the transitions between bands is already over 1 at 0.3 eV, the lowest energy that is looked at, so no onset is given. A clear window, in which it stays under 1 just above the plasmon, is looked for only where the plasmon lies under 5 eV.", "At 633 nm, depending on the polarisation, the reflectance runs from 45 to 54%, a contrast of 9 points.", "The absorption of a small sphere of it in water has no strong, clear peak between 0.5 and 5 eV, but rises to 59 μm² per μm³ by 5 eV. The sphere's plasmon needs ε₁ near −3.5 and a small ε₂.", "From 3.44 eV to 4.57 eV, ε₁ is negative for one polarisation and positive for another, and that is the widest of several such stretches. But to count as hyperbolic it has to be larger in size than ε₂ in both, and no such range is 0.05 eV wide. Within that stretch it comes nearest at 3.78 eV, where ε is −2.9 + 16i at 51° from a and 2.0 + 11i at 22° from c."]}, "run_times": {"this_property": ["r²SCAN single point with independent-particle optics (7 atoms, 375 k-points, 85 empty bands, k·p interpolation between the k-points): 43 min on 4 vCPUs (AMD EPYC)."]}}